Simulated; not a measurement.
{"formula": "Ba3Bi2O7", "space_group": "I4/mmm", "property": "Raman spectrum", "method": {"name": "harmonic modes at Γ, from force constants by perturbation theory in r²SCAN", "program": "The DFT code, with our own scripts for the modes and their symmetries", "known_error": "In our tests on 8 metals, half of 23 measured Raman lines were met within 2.1%, but three were 13 to 15% off."}, "notes": ["Only a few kinds of bond are examined in naming a mode's motion, so it may also stretch others.", "The lines' areas aren't calculated.", "The k-points can move a metal's low modes far: in our tests a denser mesh raised one by half in one metal, and made a large imaginary one real in another.", "Wavevectors q are in the reciprocal axes of the conventional cell.", "The vibrations are calculated without spin–orbit coupling, which can shift them with such heavy atoms."], "caution": "Some of these results are doubtful; see the notes after them.", "values": {"lines_allowed_by_symmetry": 10, "strongest_line_cm-1": null, "strongest_line_percent_of_area": null, "strongest_line_efficiency_1e-9_per_cm_per_sr": null, "total_efficiency_1e-9_per_cm_per_sr": null, "lines": [{"frequency_cm-1": 50, "symmetry": "Eg", "kinetic_energy_and_motion": "Ba 60%, Bi 32%"}, {"frequency_cm-1": 80, "symmetry": "Eg", "kinetic_energy_and_motion": "Bi 45%, Ba 30%, O 25%"}, {"frequency_cm-1": 120, "symmetry": "A1g", "kinetic_energy_and_motion": "Bi 77%"}, {"frequency_cm-1": 136, "symmetry": "A1g", "kinetic_energy_and_motion": "Ba 90%"}, {"frequency_cm-1": 173, "symmetry": "Eg", "kinetic_energy_and_motion": "O 84%"}, {"frequency_cm-1": 198, "symmetry": "Eg", "kinetic_energy_and_motion": "O 87%"}, {"frequency_cm-1": 198, "symmetry": "B1g", "kinetic_energy_and_motion": "O 100%"}, {"frequency_cm-1": 322, "symmetry": "A1g", "kinetic_energy_and_motion": "O 90%"}, {"frequency_cm-1": 429, "symmetry": "Eg", "kinetic_energy_and_motion": "O 97%; stretches Bi–O"}, {"frequency_cm-1": 487, "symmetry": "A1g", "kinetic_energy_and_motion": "O 95%; stretches Bi–O"}], "optical_modes_by_where_symmetry_allows_them": {"Raman": "4A1g + B1g + 5Eg", "infrared": "5A2u + 6Eu", "neither Raman nor infrared": "B2u"}}, "structure": {"cell": {"a": 4.376, "c": 22.163}, "sites": [["Ba", "2a", 0, 0, 0], ["Ba", "4e", 0, 0, 0.186], ["Bi", "4e", 0, 0, 0.3998], ["O", "2b", 0, 0, 0.5], ["O", "4e", 0, 0, 0.3006], ["O", "8g", 0, 0.5, 0.0987]], "relaxed_in": "r²SCAN", "starting_structure": "a calculated one from the Alexandria database"}, "ground_state": {"method": "r²SCAN", "program": "dft", "energy_above_hull_meV_per_atom": 21, "magnetic_order": "none"}, "notes_on_the_results": {"notes": ["In r²SCAN the crystal has no gap, so any laser would be in resonance.", "Its harmonic spectrum, by frozen waves, has a mode of 398i cm⁻¹ at q = (1/2, 1/2, 0), so the crystal may distort at 0 K, and all of this is for the undistorted structure.", "The remaining notes are on the crystal's structure and ground state.", "The crystal lies 21 meV per atom above another structure of this formula, one built by analogy with a form of Ba₃Sn₂O₇, in space group P2_1/m.", "By the formula's charges, its Bi has a partly filled s shell, so in the real crystal those ions may split into two valences and open a gap. In our tests BaBiO₃, SrBiO₃ and BiO₂ were metals with one Bi site, but had gaps in lower forms with two."]}, "run_times": {"this_property": ["r²SCAN DFPT Γ-point phonons with their ground state (12 atoms, 512 k-points): 47 min on 16 vCPUs (Intel Xeon)."]}}